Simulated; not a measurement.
{"material": "amorphous SiO₂/largely crystalline HfO₂ with an oxide layer of 75% Nb and 25% Te", "family": "dipole layers between amorphous silica and largely crystalline hafnia", "design": {"dopant": "Te", "codopant": "Nb", "share": 75}, "added_cations_1e14_per_cm2": {"Nb": 5.44, "Te": 1.81}, "method": "Learned potentials made this structure. NEP89 quenched the two films, and PET-MAD relaxed them, and then, with every mass set to 25 u, melted the middle of the stack at 5000 K, held it at 3200 K for 4.5 ps, cooled it to 1400 K in 9 ps and then to 100 K, and relaxed it. r²SCAN at 500 eV (PAW, Γ point, dipole correction) then relaxed it for up to 12 steps, towards 0.12 eV/Å. Atoms tagged 0 stayed where the potentials put them, and those tagged 2 moved as one body. The undoped stacks' and crystalline oxides' values were calculated beforehand in the DFT code, with the same PAW files. A threshold shift is the vacuum step of a blank, which is the same stack with a layer of HfO₂, less this stack's.", "check_against_measurements": "This method missed its check: for six elements, differences between mean shifts were 0.32 V off, where 0.25 was allowed and predicting no change gives 0.44. That supports a large change's direction, and not its size. The other quantities are unchecked. No measured shift was compared for Nb. No measured shift was compared for Te.", "limits": "There is no silicon channel, gate metal or fixed charge, and the layer was put at the interface by hand. The potentials have no explicit long-range electrostatics. PET-MAD's energies favour large dipoles more than r²SCAN's do, so it probably exaggerates differences between layers. The slab's free faces can set its gap. The melt's height is fixed by an assumed volume for each oxide, which the added thickness mostly repeats.", "note": "This is one small glass. Its step scatters from glass to glass by 0.6 to 1.2 V, depending on the layer, so only the mean of many is a prediction. A state's shares are as the DFT code divides it among the atoms, and another division would give other shares.", "zero_of_the_shifts": "The blank only adds HfO₂ to HfO₂, which should shift nothing, yet its vacuum step lies 0.26 ± 0.05 V from that of the stack with no layer, for an unknown cause. So the zero of these shifts is unsure by about that much, and those from the blank were mostly more negative than the measured ones.", "threshold_shift_of_all_cells_V": {"mean": -0.487, "standard_error": 0.064, "cells": 126, "mean_from_the_stack_with_no_layer": -0.21}, "r2SCAN": {"vacuum_step_hafnia_less_silica_eV": -2.136, "slab_gap_eV": 3.045, "highest_filled_state_shares": {"O": 0.81, "Si": 0.01, "Hf": 0.01, "Nb": 0.01, "Te": 0.16}, "lowest_empty_state_shares": {"O": 0.34, "Si": 0.0, "Hf": 0.07, "Nb": 0.58, "Te": 0.0}, "threshold_shift_V": 0.492, "largest_force_left_eV_per_angstrom": 0.104, "dopants": {"Nb": {"effective_coordination_number": 4.78, "oxygen_bond_angstrom": 1.928, "share_of_its_oxygens_on_Si": 0.12, "share_of_its_oxygens_on_Hf": 0.68}, "Te": {"effective_coordination_number": 3.75, "oxygen_bond_angstrom": 1.956, "share_of_its_oxygens_on_Si": 0.38, "share_of_its_oxygens_on_Hf": 0.38}}, "Si_O_Si_bridges": 45, "oxygens_on_one_Si": 6, "O_O_bonds": 0}, "structure_from_the_learned_potentials": {"cell_angstrom": [10.5, 10.5, 30.0], "elements": "O Si Si O O Si Si O O Si O O Si O O O O O Si O O O O O O O O O Si O O Si O O O Si Si O O O Si O O O Si O O Si O O Si Si Si O Si O O O O Si O O Si Si Si O Si Si O O O O O O Hf O Hf Hf O O O O Hf Hf O Hf O O O O O O Hf Hf O O Hf Hf O O Hf O O Hf Hf O O O O Hf Hf O O Hf O O Hf O O O O O Hf O O Hf O Hf O Hf O O O O Hf O O O Hf O O O O Hf O O O O O O Nb O O O Nb O O O Te O Nb O O O Te Nb O Nb O Nb O", "tags": "011101000001011010001111010101010000000011110111101000111001010111011001112211222121221112221211221122122221111211211122121212111222221211221121111111111111111111111111111", "positions_angstrom": [[0.079, 10.281, 7.724], [7.84, 4.334, 13.504], [7.058, 5.659, 10.832], [1.117, 3.589, 9.888], [1.404, 2.57, 7.521], [6.926, 3.35, 9.139], [5.028, 10.358, 7.089], [2.867, 2.865, 5.41], [10.083, 4.404, 7.744], [9.795, 4.608, 6.133], [2.537, 8.238, 8.493], [8.399, 3.002, 9.718], [1.362, 2.436, 5.899], [9.055, 8.839, 11.742], [5.026, 0.288, 11.143], [9.0, 10.304, 5.565], [8.146, 6.796, 10.454], [5.268, 10.115, 8.668], [1.043, 3.939, 8.32], [8.203, 4.44, 5.782], [8.731, 9.082, 9.121], [5.729, 6.332, 11.476], [10.07, 2.689, 11.794], [0.721, 8.987, 10.233], [4.459, 1.349, 6.785], [9.635, 6.425, 16.378], [0.972, 0.906, 5.509], [4.265, 8.257, 10.439], [0.024, 10.211, 6.087], [2.299, 2.745, 12.177], [4.045, 9.175, 6.556], [5.906, 1.642, 11.359], [6.815, 3.069, 7.565], [0.403, 8.743, 5.566], [2.076, 5.134, 7.926], [9.358, 0.05, 8.777], [3.682, 5.298, 8.148], [0.218, 3.483, 5.372], [10.279, 6.094, 5.683], [7.656, 1.917, 5.446], [4.271, 6.68, 10.876], [0.038, 5.648, 19.102], [0.762, 7.563, 12.47], [5.225, 2.282, 12.684], [0.621, 7.326, 6.306], [3.973, 5.59, 9.708], [5.301, 2.031, 19.228], [5.259, 9.516, 10.177], [6.683, 8.96, 10.648], [2.228, 7.192, 6.095], [0.17, 8.917, 11.78], [4.264, 2.882, 6.256], [7.805, 0.562, 6.31], [8.265, 0.832, 7.856], [8.898, 2.017, 10.9], [5.815, 2.512, 9.986], [6.703, 4.924, 9.438], [6.435, 10.212, 6.306], [4.238, 3.925, 7.514], [1.506, 6.341, 11.714], [4.31, 6.599, 7.394], [1.232, 6.511, 10.12], [3.308, 7.849, 7.104], [0.992, 3.439, 11.505], [1.131, 7.816, 9.162], [9.688, 0.817, 10.131], [7.058, 3.302, 5.994], [8.157, 8.411, 10.468], [3.108, 6.456, 11.983], [5.545, 3.432, 5.377], [0.199, 7.421, 7.89], [8.481, 0.758, 17.256], [8.216, 9.162, 19.505], [5.846, 0.199, 17.118], [4.192, 3.808, 23.102], [0.31, 3.811, 24.576], [4.447, 0.328, 18.514], [3.465, 3.488, 19.184], [5.607, 5.563, 22.619], [3.078, 5.558, 22.814], [2.752, 0.307, 24.625], [6.881, 6.326, 15.901], [6.855, 2.057, 24.202], [6.654, 4.972, 17.332], [8.329, 5.558, 22.814], [6.856, 9.057, 24.203], [2.122, 0.066, 16.385], [6.925, 0.331, 21.045], [7.023, 4.346, 20.714], [8.001, 7.307, 24.626], [5.561, 3.811, 24.574], [5.604, 2.061, 22.617], [0.603, 5.362, 17.25], [1.607, 9.056, 24.204], [2.122, 4.03, 17.594], [8.383, 2.864, 13.894], [1.606, 5.557, 24.205], [4.193, 7.308, 23.104], [1.482, 7.532, 20.625], [10.259, 3.517, 16.679], [1.606, 2.057, 24.202], [0.31, 0.311, 24.576], [0.63, 8.814, 15.383], [9.443, 3.808, 23.102], [9.442, 7.31, 23.103], [0.31, 7.313, 24.578], [0.356, 2.062, 22.619], [0.193, 8.919, 18.341], [9.513, 7.197, 21.008], [2.897, 8.922, 20.436], [5.328, 5.697, 20.353], [3.079, 9.057, 22.814], [8.743, 5.564, 13.998], [1.495, 2.191, 16.798], [8.002, 0.307, 24.625], [4.995, 4.634, 18.378], [10.283, 9.043, 20.378], [4.593, 3.754, 20.992], [2.751, 7.305, 24.627], [3.078, 2.06, 22.813], [4.413, 7.496, 20.984], [8.328, 9.059, 22.814], [8.431, 5.658, 20.106], [2.752, 3.807, 24.628], [5.78, 9.118, 18.962], [9.442, 0.309, 23.101], [4.693, 2.426, 15.21], [0.026, 2.113, 20.463], [9.629, 0.356, 21.059], [4.191, 0.309, 23.102], [5.56, 0.312, 24.575], [0.357, 5.563, 22.62], [8.328, 2.059, 22.812], [5.56, 7.311, 24.578], [1.286, 5.463, 20.662], [0.356, 9.061, 22.618], [3.099, 9.154, 18.415], [7.201, 3.015, 16.603], [6.857, 5.557, 24.204], [5.607, 9.061, 22.62], [6.968, 7.206, 21.026], [1.726, 3.341, 20.382], [8.002, 3.807, 24.627], [6.526, 2.335, 20.715], [1.463, 10.263, 20.413], [2.904, 0.466, 13.844], [0.905, 4.927, 12.167], [0.176, 1.845, 18.448], [3.001, 1.712, 18.171], [6.835, 6.244, 18.88], [3.396, 2.225, 13.741], [8.377, 4.44, 18.276], [4.335, 10.373, 20.72], [2.214, 2.891, 14.99], [7.425, 9.786, 17.797], [0.531, 10.145, 12.745], [7.534, 1.419, 11.604], [7.601, 4.578, 11.908], [6.613, 2.265, 14.823], [6.398, 4.162, 14.331], [6.447, 9.031, 20.724], [7.92, 8.601, 16.583], [9.733, 3.98, 20.989], [8.402, 2.213, 19.582], [8.427, 7.124, 15.145], [1.105, 10.437, 14.567], [3.117, 5.473, 19.884], [8.888, 2.565, 17.76], [1.862, 6.952, 16.968], [1.549, 8.776, 17.158], [0.138, 1.237, 15.3]]}, "structure_after_r2SCAN": {"cell_angstrom": [10.5, 10.5, 30.0], "elements": "O Si Si O O Si Si O O Si O O Si O O O O O Si O O O O O O O O O Si O O Si O O O Si Si O O O Si O O O Si O O Si O O Si Si Si O Si O O O O Si O O Si Si Si O Si Si O O O O O O Hf O Hf Hf O O O O Hf Hf O Hf O O O O O O Hf Hf O O Hf Hf O O Hf O O Hf Hf O O O O Hf Hf O O Hf O O Hf O O O O O Hf O O Hf O Hf O Hf O O O O Hf O O O Hf O O O O Hf O O O O O O Nb O O O Nb O O O Te O Nb O O O Te Nb O Nb O Nb O", "tags": "011101000001011010001111010101010000000011110111101000111001010111011001112211222121221112221211221122122221111211211122121212111222221211221121111111111111111111111111111", "positions_angstrom": [[0.079, 10.281, 7.724], [7.816, 4.674, 13.435], [7.069, 5.71, 10.76], [1.088, 3.631, 9.893], [1.404, 2.57, 7.521], [6.938, 3.384, 9.125], [5.028, 10.358, 7.089], [2.867, 2.865, 5.41], [10.083, 4.404, 7.744], [9.795, 4.608, 6.133], [2.537, 8.238, 8.493], [8.408, 3.028, 9.698], [1.362, 2.436, 5.899], [9.088, 8.872, 11.742], [5.055, 0.337, 11.151], [9.0, 10.304, 5.565], [8.154, 6.846, 10.406], [5.268, 10.115, 8.668], [1.043, 3.939, 8.32], [8.203, 4.44, 5.782], [8.738, 9.089, 9.116], [5.742, 6.355, 11.435], [10.061, 2.732, 11.8], [0.73, 9.046, 10.212], [4.459, 1.349, 6.785], [9.627, 6.805, 16.114], [0.972, 0.906, 5.509], [4.277, 8.29, 10.454], [0.024, 10.211, 6.087], [2.286, 2.894, 12.164], [4.045, 9.175, 6.556], [5.912, 1.708, 11.363], [6.815, 3.069, 7.565], [0.403, 8.743, 5.566], [2.076, 5.134, 7.926], [9.358, 0.05, 8.777], [3.682, 5.298, 8.148], [0.218, 3.483, 5.372], [10.279, 6.094, 5.683], [7.656, 1.917, 5.446], [4.272, 6.704, 10.866], [0.005, 6.184, 18.975], [0.834, 7.687, 12.482], [5.21, 2.409, 12.64], [0.621, 7.326, 6.306], [3.965, 5.605, 9.707], [5.285, 2.546, 19.132], [5.273, 9.552, 10.191], [6.702, 9.015, 10.675], [2.228, 7.192, 6.095], [0.203, 9.015, 11.77], [4.264, 2.882, 6.256], [7.805, 0.562, 6.31], [8.265, 0.832, 7.856], [8.896, 2.062, 10.896], [5.83, 2.557, 9.979], [6.711, 4.966, 9.372], [6.435, 10.212, 6.306], [4.238, 3.925, 7.514], [1.503, 6.418, 11.726], [4.31, 6.599, 7.394], [1.226, 6.568, 10.135], [3.308, 7.849, 7.104], [0.95, 3.536, 11.508], [1.123, 7.851, 9.156], [9.657, 0.835, 10.135], [7.058, 3.302, 5.994], [8.171, 8.452, 10.477], [3.115, 6.464, 11.981], [5.545, 3.432, 5.377], [0.199, 7.421, 7.89], [8.447, 1.281, 17.167], [8.214, 9.717, 19.416], [5.842, 0.667, 16.99], [4.174, 4.373, 23.011], [0.292, 4.376, 24.485], [4.45, 0.859, 18.384], [3.402, 4.01, 19.074], [5.589, 6.128, 22.528], [3.06, 6.123, 22.723], [2.734, 0.872, 24.534], [6.849, 6.767, 15.762], [6.838, 2.622, 24.111], [6.599, 5.5, 17.26], [8.311, 6.123, 22.723], [6.838, 9.622, 24.111], [2.058, 0.522, 16.337], [6.91, 0.891, 20.96], [6.98, 4.908, 20.616], [7.983, 7.872, 24.535], [5.543, 4.376, 24.483], [5.587, 2.626, 22.526], [0.573, 5.845, 17.135], [1.589, 9.621, 24.113], [2.067, 4.502, 17.476], [8.45, 3.32, 14.033], [1.588, 6.122, 24.114], [4.175, 7.873, 23.012], [1.472, 8.084, 20.538], [10.206, 3.972, 16.57], [1.588, 2.622, 24.111], [0.293, 0.876, 24.484], [0.641, 9.203, 15.341], [9.426, 4.373, 23.011], [9.425, 7.875, 23.011], [0.292, 7.878, 24.487], [0.338, 2.627, 22.528], [0.17, 9.413, 18.261], [9.518, 7.732, 20.911], [2.88, 9.478, 20.347], [5.272, 6.238, 20.247], [3.061, 9.622, 22.723], [8.536, 6.084, 13.736], [1.455, 2.627, 16.68], [7.984, 0.872, 24.534], [4.945, 5.148, 18.297], [10.268, 9.6, 20.282], [4.555, 4.292, 20.895], [2.733, 7.87, 24.536], [3.06, 2.625, 22.722], [4.396, 8.05, 20.9], [8.31, 9.624, 22.723], [8.394, 6.218, 20.013], [2.734, 4.372, 24.537], [5.78, 9.654, 18.871], [9.424, 0.874, 23.01], [4.706, 2.747, 15.186], [-0.019, 2.676, 20.369], [9.614, 0.913, 20.972], [4.174, 0.874, 23.01], [5.542, 0.877, 24.484], [0.339, 6.128, 22.529], [8.31, 2.624, 22.721], [5.542, 7.876, 24.487], [1.234, 6.033, 20.559], [0.339, 9.626, 22.527], [3.104, 9.665, 18.332], [7.113, 3.517, 16.566], [6.839, 6.122, 24.113], [5.589, 9.626, 22.528], [6.963, 7.773, 20.925], [1.676, 3.894, 20.273], [7.984, 4.372, 24.536], [6.496, 2.89, 20.616], [1.449, 10.81, 20.306], [2.927, 0.743, 13.872], [0.832, 5.026, 12.17], [0.13, 2.361, 18.372], [2.978, 2.214, 18.06], [6.783, 6.784, 18.783], [3.442, 2.5, 13.71], [8.341, 4.985, 18.161], [4.333, 10.91, 20.627], [2.249, 3.264, 14.914], [7.431, 10.265, 17.689], [0.546, 10.297, 12.68], [7.538, 1.512, 11.652], [7.65, 4.633, 11.814], [6.633, 2.664, 14.839], [6.327, 4.481, 14.169], [6.421, 9.595, 20.641], [7.935, 9.018, 16.534], [9.697, 4.561, 20.903], [8.374, 2.78, 19.51], [8.369, 7.57, 14.978], [1.088, 10.804, 14.47], [3.073, 6.013, 19.783], [8.853, 3.094, 17.672], [1.854, 7.406, 16.936], [1.552, 9.239, 17.11], [0.115, 1.626, 15.16]]}, "run_times": ["melt and quench of 2 cells with the learned potential PET-MAD, 64 runs (171 atoms): 3,088 to 7,959 s each on 4 vCPUs (AMD EPYC, Intel Xeon).", "r²SCAN relaxation, 128 runs (171 atoms): 127 to 1,144 s each on 16 vCPUs (AMD EPYC, Intel Xeon).", "HSE06 single point, 4 runs (171 atoms): 452 to 833 s each on 16 vCPUs (AMD EPYC, Intel Xeon)."]}